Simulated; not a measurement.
{"formula": "CsLiLa2S4", "space_group": "Cmcm", "property": "Bader charges", "method": {"name": "r²SCAN+rVV10, with Bader's analysis of the density", "program": "our DFT code", "known_error": "In our tests on over 100 crystals, our DFT code's and VASP's mean charges of an element differed by 0.01 e in the median, and by about 0.3 e at most, in perchlorates, where our DFT code's match a calculation with all the electrons."}, "notes": ["Sites are numbered by element in the order of the structure's list, and are given only where an element's atoms differ by 0.05 e or more.", "A Bader charge is not an oxidation state: in a salt it's usually smaller, and in an alloy it also counts how the atoms share the space.", "Our own script averages the atoms' charges, and gives any maximum of the density on a bond between two like atoms of a non-metal or metalloid to those atoms.", "The remaining notes are on the crystal's structure and ground state.", "The gap in r²SCAN+rVV10 is typically 20 to 30% too narrow, by our tests."], "structure": {"cell": {"a": 4.265, "b": 14.385, "c": 14.502}, "sites": [["Cs", "4c", 0, 0.1047, 0.25], ["Li", "4c", 0, 0.8288, 0.25], ["La", "8f", 0, 0.3662, 0.0589], ["S", "4a", 0, 0, 0], ["S", "4c", 0, 0.4119, 0.25], ["S", "8f", 0, 0.2572, 0.6067]], "relaxed_in": "r²SCAN+rVV10", "starting_structure": "a calculated one from the Alexandria database"}, "values": {"mean_charges_e": {"Cs": 0.8, "Li": 0.87, "La": 1.92, "S": -1.38}, "charges_of_unlike_sites_e": {"S1": -1.37, "S2": -1.43, "S3": -1.35}, "mean_basin_volumes_Å3": {"Cs": 36.5, "Li": 3.5, "La": 21.7, "S": 34.7}}, "ground_state": {"method": "r²SCAN+rVV10", "program": "our DFT code", "energy_above_hull_meV_per_atom": 0, "magnetic_order": "none"}, "run_times": {"this_property": ["Our DFT code, r²SCAN+rVV10 single point with Bader charges (16 atoms, 96 k-points): 14 s on 16 vCPUs (Intel Xeon)."]}}